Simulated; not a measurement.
{"formula": "CH3Cl3Te", "space_group": "P2_1/c", "property": "band gap", "method": {"name": "HSE06, without phonons or spin–orbit coupling, but for the values that name the coupling", "program": "dft", "known_error": "In our tests on 150 semiconductors to which it gave 1 to 4 eV, HSE06 missed the measured gap by 0.3 eV on average, and was up to about 1 eV too narrow in ionic ones."}, "notes": ["HSE06's band edges were sought on its k-mesh, at points where the ground state's bands lie at or near their edges, and where its own levels pointed to a narrower gap. So a place that symmetry doesn't fix is usually taken from those bands, and is only rough.", "The change that spin–orbit coupling makes to the gap is from HSE06 made self-consistent with it.", "In our tests on 16 gaps under 4 eV, HSE06 with the coupling was 0.2 eV narrower than measured on average, and it can be 1 eV narrower in an ionic crystal.", "Coordinates of k are in the reciprocal axes of the conventional cell."], "structure": {"cell": {"a": 10.332, "b": 6.287, "c": 10.613, "beta": 121.32}, "sites": [["C", "4e", 0.2196, 0.0409, 0.0411], ["H", "4e", 0.1731, 0.582, 0.4567], ["H", "4e", 0.132, 0.1426, 0.0363], ["H", "4e", 0.3061, 0.1335, 0.037], ["Te", "4e", 0.3254, 0.6186, 0.7473], ["Cl", "4e", 0.1569, 0.0359, 0.3119], ["Cl", "4e", 0.1596, 0.5835, 0.1445], ["Cl", "4e", 0.4964, 0.2467, 0.3648]], "relaxed_in": "r²SCAN+rVV10", "starting_structure": "a measured one from the Crystallography Open Database"}, "values": {"band_gap_eV": 3.98, "gap_type": "indirect", "valence_top_at": "zone-boundary point k = (0.5, 0, 0)", "conduction_bottom_at": "Γ", "least_direct_gap_eV": 4.06, "least_direct_gap_at": "near k = (0.06, 0, 0.08)", "band_gap_with_spin_orbit_eV": 3.88, "least_direct_gap_with_spin_orbit_eV": 3.97}, "ground_state": {"method": "r²SCAN+rVV10", "program": "dft", "energy_above_hull_meV_per_atom": 8, "band_gap_eV": 3.31, "band_gap_with_spin_orbit_eV": 3.22, "magnetic_order": "none"}, "run_times": {"this_property": ["HSE06 single point with band energies, 2 runs (32 atoms): 23 s (9 k-points, bands at 2 k-points) and 37 s (12 k-points, bands at 8 k-points) on 16 vCPUs (AMD EPYC).", "HSE06+SOC single point with band energies (32 atoms, 9 k-points, bands at 2 k-points): 1.9 min on 32 vCPUs (AMD EPYC).", "Together these used 76 vCPU-minutes."]}}